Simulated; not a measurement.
{"formula": "Ti2O2F3", "space_group": "Cc", "property": "relaxed structure and formation energy", "method": {"name": "r²SCAN+U (U = 1.4 eV on Ti)", "program": "dft", "known_error": "On oxides and halides with a U in our tests, it missed measured formation enthalpies by 0.03 eV per atom and volumes by 1% on average. Its competing phases and elements may have used any of our builds. Put on one zero, their energies agreed within 0.13 meV per atom in nine of ten, but about one magnetic run in fifty ended in another state."}, "notes": ["A learned potential took the relaxation's first steps, and DFT finished it. No distortion of lower symmetry was looked for, except any that an order of spins or orbitals brings, so the crystal may be unstable against one.", "The hull is built from a list of measured and predicted phases of these elements, in the same method. Most of those were relaxed by a learned potential and then loosely by DFT, which in a few left the potential's cell as it was.", "The energies of the metals with a U, and of O₂, F₂ and Cl₂, each have a shift that is fitted to measured formation enthalpies.", "In our tests on fluorides of Cr and Co, the method favoured the metal's higher valence by about 0.2 eV per metal atom, which bears on the energy above the hull.", "A label such as Ti1 counts that element's sites, in the structure's order.", "The formation energy is relative to Ti's fitted energy, O₂'s fitted energy and F₂'s fitted energy.", "In our tests on five chlorides and bromides, the gap in r²SCAN with a U was up to 1.5 eV too narrow. We have tested no fluoride, whose gap may be several eV too narrow.", "r²SCAN+U can choose the wrong magnetic order, or give one to a crystal that really has none.", "A U can give moments to a compound with one d electron that really has none, as it does the metal SrVO₃, and VO₂, whose ions really pair.", "With a U, an order of the d orbitals can distort a crystal far more than it really does."], "caution": "Some of these results are doubtful; see the notes after them.", "values": {"formation_energy_eV_per_atom": -3.504, "energy_above_hull_meV_per_atom": 15, "band_gap_eV": 0.66, "gap_is_direct": false, "least_direct_gap_eV": 0.76, "density_g_per_cm3": 3.81, "volume_Å3_per_atom": 11.5, "magnetic_order": "ferromagnetic", "kind_of_order_is_decided_in_this_method": false, "net_moment_μB_per_formula_unit": 1.0, "dimensions_of_bonding": 3, "is_polar": true, "nearest_neighbours_Å": {"Ti–O": 1.87, "Ti–F": 1.96}, "neighbours": {"Ti1": "3 O (1 at 1.87, 1 at 1.88 and 1 at 1.91 Å) and 3 F (2 at 1.96 and 1 at 2.05 Å) [TiO₃F₃ octahedron, angles 83 to 97°]", "Ti2": "3 O (1 at 1.94, 1 at 2.05 and 1 at 2.08 Å) and 3 F (1 at 1.97, 1 at 2.01 and 1 at 2.02 Å) [TiO₃F₃ octahedron, angles 81 to 101°]", "O1 and O2": "3 Ti at 1.87 to 2.08 Å", "F1, F2 and F3": "2 Ti at 1.96 to 2.05 Å (137 to 144° apart)"}, "shortest_distances_of_other_pairs_Å": {"Ti–Ti": 2.92}, "lowest_mixture_of_other_formulas": [{"formula": "TiF3", "space_group": "C2/c", "share_of_atoms": 0.571, "formation_energy_eV_per_atom": -3.682, "structure_is_from": "the Materials Project"}, {"formula": "TiO2", "space_group": "I4_1/amd", "share_of_atoms": 0.429, "formation_energy_eV_per_atom": -3.301, "structure_is_from": "the Materials Project"}], "energy_above_that_mixture_meV_per_atom": 15}, "structure": {"cell": {"a": 12.618, "b": 4.791, "c": 5.479, "beta": 103.46}, "sites": [["Ti", "4a", 0, 0.2353, 0], ["Ti", "4a", 0.1934, 0.2601, 0.4136], ["O", "4a", 0.0426, 0.0611, 0.3215], ["O", "4a", 0.1334, 0.4304, 0.0664], ["F", "4a", 0.2403, 0.0659, 0.7466], ["F", "4a", 0.3487, 0.3889, 0.4541], ["F", "4a", 0.447, 0.0558, 0.188]], "relaxed_in": "r²SCAN+U (U = 1.4 eV on Ti)", "before_relaxation": {"source": "a guess, made by putting other elements into another crystal's structure, and relaxing or resizing it with learned potentials", "space_group": "P-1", "cell": {"a": 4.825, "b": 5.416, "c": 6.674, "alpha": 103.39, "beta": 110.95, "gamma": 90.15}, "sites": [["Ti", "2i", 0.0839, 0.2029, 0.1981], ["Ti", "2i", 0.395, 0.3013, 0.8184], ["O", "2i", 0.1354, 0.132, 0.9106], ["O", "2i", 0.2641, 0.6368, 0.9028], ["F", "2i", 0.1105, 0.2497, 0.5026], ["F", "2i", 0.3389, 0.5223, 0.2901], ["F", "2i", 0.4529, 0.0215, 0.2908]]}}, "notes_on_the_results": {"notes": ["The crystal's relaxation began in space group P-1 with 14 atoms in the primitive cell, and didn't keep that symmetry.", "The TiO₂ in the mixture lies 8 meV per atom below its usual form, which is in space group P4_2/mnm (COD 9001681).", "Another structure of this formula, one built by analogy with a form of Nb₂O₂F₃, in space group P-1, lies 1 meV per atom above the crystal, which counts as a tie, and has nearly the same volume.", "The magnetic order is undecided, since the lowest states are too close to rank with confidence.", "Occupations of the d shells' natural orbitals, out of 1 for each spin, with U = 1.4 eV on Ti: Ti2, majority 0.89, 0.24, 0.18, 0.11 × 2 and minority 0.20, 0.18, 0.10 × 2, 0.06; Ti1, majority 0.28, 0.27, 0.20, 0.18, 0.15 and minority 0.27, 0.26, 0.16, 0.15, 0.14.", "The electrons with a U may settle in several states, and this is the lowest that a search found in this cell. The orbitals with a U have less symmetry than the starting structure, and the atoms were free to follow.", "The band gap is indirect, from a point near k = (0, 0.44, 0) to the zone-boundary point k = (1, 0, 0). Both edges of the gap belong to the majority spin. The least direct gap within one spin lies at the zone-boundary point k = (1, 0, 0). Here k is in the reciprocal axes of the conventional cell."]}, "run_times": {"relaxation_and_ground_state": ["The learned potential PET-MAD, first guess at the structure, which DFT may not use (14 atoms): 12 s on 4 vCPUs (AMD EPYC).", "r²SCAN+U single point, 56 runs (spin-polarised): from 8 s (14 atoms, 120 k-points, light settings) to 5.8 min (56 atoms, 72 k-points) on 16 vCPUs, summing to 33 min.", "r²SCAN+U single point, 16 runs (14 atoms): from 9 s (120 k-points, light settings) to 47 s (60 k-points, spin-polarised) on 4 vCPUs, summing to 6.0 min.", "r²SCAN+U search for the lowest filling of the orbitals, 4 runs (14 atoms, spin-polarised, light settings): from 21 s to 72 s (both of those: 15 k-points) on 4 vCPUs, summing to 2.8 min.", "r²SCAN+U search for the lowest filling of the orbitals (14 atoms, 15 k-points, spin-polarised, light settings): 9 s on 16 vCPUs (Intel Xeon).", "r²SCAN+U relaxation, 10 runs (spin-polarised): from 9 s (14 atoms, 120 k-points, 2 steps) to 6.7 min (14 atoms, 280 k-points, 19 steps) on 16 vCPUs, summing to 12 min.", "r²SCAN+U single point (14 atoms, 120 k-points, spin-polarised, light settings): 31 s on 16 vCPUs (AMD EPYC).", "r²SCAN+U single point with band energies, 2 runs (14 atoms, 240 k-points, spin-polarised): 14 s (bands at 13 k-points) and 64 s (bands at 217 k-points) on 16 vCPUs (Intel Xeon).", "Together these used 13 vCPU-hours."]}}